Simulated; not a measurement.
{"formula": "LiCa2C3H", "space_group": "P4/mbm", "property": "orbital make-up of the electronic states", "method": {"name": "r²SCAN, with Löwdin's projections of the states", "program": "our DFT code", "known_error": "In our tests on 61 crystals, our DFT code and VASP agreed within 0.05 eV on a centre and 1 point on a share nine times in ten, but another choice of orbitals often changes a share by 10 to 60% of itself, and typically moves a centre by 0.1 eV, or by 0.3 for an early metal's d and 0.7 for a metal's p."}, "notes": ["Our DFT code projects the states on free atoms' orbitals, made orthogonal by Löwdin's method, and our own script averages over energy, so counts and shares are approximate.", "A shell's centre is the mean energy of the middle 80% of its filled states, over all its element's atoms, and its marks are the means around their 10% and 90% points. Its count includes its share of the bonds, so a formally empty shell has one too.", "Energies are from the valence-band top, and states are counted down to −12 eV, or −17 for C 2p. A shell may have gaps between its marks, so its centre is a mean and needn't be a level. Weight in a distant band can pull a mark far out, and the centre too.", "The shares of the highest filled and the lowest empty state are means over any states that are degenerate with them. Those within 0.3 eV can differ, since a flatter band nearby can outweigh that state.", "The rest of the states lies in shells that aren't named, such as most elements' outer s, or in no orbital, as between the atoms. Most metals' empty p shells aren't projected on, so their neighbours' counts and shares take in part of that weight.", "The empty d shell of Ca is projected on for the shares, and not for the counts.", "The d shell of Ca is wide enough to take in part of the neighbours' states, so its weight in the filled states can be too high.", "The remaining notes are on the crystal's structure and ground state.", "The gap in r²SCAN is typically 20 to 30% too narrow, by our tests."], "values": {"filled_shells": {"C 2p": {"electrons_per_atom": 3.6, "centre_eV": -4.31, "lower_mark_eV": -11.0, "upper_mark_eV": -1.0}, "H 1s": {"electrons_per_atom": 1.6, "centre_eV": -4.32, "lower_mark_eV": -5.5, "upper_mark_eV": -3.1}}, "shares_within_0.3_eV_of_the_valence_band_top_percent": {"C 2p": 86, "Ca 3d": 11, "the rest": 2}, "shares_within_0.3_eV_of_the_conduction_band_bottom_percent": {"Ca 3d": 70, "C 2p": 17, "the rest": 13}, "shares_of_the_highest_filled_state_percent": {"C 2p": 92, "Ca 3d": 6, "the rest": 2}, "shares_of_the_lowest_empty_state_percent": {"Ca 3d": 71, "C 2p": 16, "the rest": 13}}, "structure": {"cell": {"a": 6.792, "c": 3.75}, "sites": [["Li", "2a", 0, 0, 0], ["Ca", "4h", 0.1815, 0.6815, 0.5], ["C", "2d", 0, 0.5, 0], ["C", "4g", 0.3624, 0.8624, 0], ["H", "2b", 0, 0, 0.5]], "relaxed_in": "r²SCAN", "starting_structure": "a measured one from the Crystallography Open Database"}, "ground_state": {"method": "r²SCAN", "program": "our DFT code", "energy_above_hull_meV_per_atom": 0, "magnetic_order": "none"}, "run_times": {"this_property": ["Our DFT code, r²SCAN single point with density of states, 2 runs (14 atoms, 112 k-points, 960-point k-mesh for the density of states): 8 s each on 16 vCPUs (AMD EPYC).", "Of these, the runs added for the analysis of the shells (methods run: r²SCAN) used 2.1 vCPU-minutes.", "Of these, the runs added for the analysis of the band edges (methods run: r²SCAN) used 2.1 vCPU-minutes.", "A calculation may also rest on runs that weren't added for it."]}}